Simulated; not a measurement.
{"material": "amorphous As₅₀Se₃₄Te₁₆", "family": "infrared chalcogenide glasses", "design": {"base": "As", "second": "Te", "second_percent": 16, "third": "Se", "third_percent": 34, "fourth": null, "fourth_percent": 0}, "nominal_atomic_percent": {"As": 50.0, "Se": 34.0, "Te": 16.0}, "method": "One cell of this glass, which learned potentials quenched from the melt and DFT then relaxed. One cell's values scatter about the glass's. The melts were cooled under a load, which was chosen to bring six trial glasses near their measured densities. So fast a quench leaves more disorder than a real glass has, and the composition may really crystallise or unmix. VASP then calculated the cells in r²SCAN+rVV10 at one k-point, without spin. A cell counts as relaxed if no force is over 0.15 eV/Å. A learned potential proposes how the ions follow a strain or a field, and directions in which it slides are pinned. That can leave one cell's modulus a fifth too high. The moduli are Voigt's averages, an upper bound. Neighbours are counted within 0.4 Å of the sum of their covalent radii but not across four-membered rings, and their means are over the atoms. The mean bond length averages each kind of bond's median. The formation energy is from the elements' crystals and molecules, whose runs had their own cutoff and k-meshes, with no correction. The electrons' responses are plain r²SCAN's. The spectrum is of independent electrons on a finer mesh, with the empty bands raised by HSE06's shift. Tauc's line is fitted where α is 100,000 to 400,000 per cm. The index is at 1550 nm, from that spectrum alone. The index leaves out the defects' absorption, below the Tauc gap or under 0.25 eV in r²SCAN. A nearly gapless cell's index can be a fifth from the others'.", "check_against_measurements": {"summary": "Against measurements on chalcogenide films and glasses, this method's mean error, and its root-mean-square error in a change, were: density 3% low and 4% (32 cases, and 1 with no value); Young's modulus 14% low and 20% (32 cases); index 7% high and 11% (18 cases); dielectric constant κ 4% high and 24% (8 cases, and 2 with no value); Tauc gap 22% low and 29% (27 cases). Over amorphous materials of all sorts, they were 1% high and 2% for 50 bond lengths, and 1% high and 13% for 53 coordination numbers. Between like materials the Tauc gap did no better than predicting no change. There were too few cases to judge dielectric constant κ. No formation energy or thermal conductivity was compared.", "properties": {"density": {"bar": "met", "least_change_taken_as_resolved": "10%"}, "Young's modulus": {"bar": "missed, with an error in a change of 20%, against a bar of 13% and 44% for predicting no change", "least_change_taken_as_resolved": "22%"}, "refractive index": {"bar": "missed, with an error in a change of 11%, against a bar of 3.5% and 22% for predicting no change", "least_change_taken_as_resolved": "13%"}, "mean bond length": {"bar": "missed, with an error in a change of 2.7% among films, against a bar of 2% and 22% for predicting no change", "least_change_taken_as_resolved": "4%"}, "mean coordination number": {"bar": "missed, with an error in a change of 13% (15% among films), against a bar of 10% and 69% for predicting no change", "least_change_taken_as_resolved": "17%"}}, "failed": {"Tauc gap, between like materials": "an error in a change of 29%, against a bar of 9% and 24% for predicting no change"}}, "atoms_in_the_cell": {"As": 50, "Se": 34, "Te": 16}, "density_g_per_cm3": 4.756, "youngs_modulus_gpa": 20.595, "mean_coordination": 2.5, "mean_bond_length_angstrom": 2.497, "formation_energy_ev_per_atom": 0.025, "static_dielectric_constant": 11.865, "refractive_index": 3.223, "tauc_gap_ev": 1.149, "bulk_modulus_gpa": 15.585, "shear_modulus_gpa": 8.047, "electronic_dielectric_constant": 9.683, "hse06_gap_between_levels_at_gamma_ev": 1.285, "failures": [], "structure_from_the_learned_potential": {"cubic_cell_side_angstrom": 14.359, "positions_angstrom": {"As": [[1.852, 0.81, 10.019], [8.631, 6.312, 1.004], [10.27, 13.957, 14.23], [2.023, 10.194, 6.855], [11.007, 6.201, 8.666], [7.82, 13.783, 12.096], [12.817, 10.267, 5.894], [11.966, 4.291, 3.575], [3.004, 2.143, 2.333], [7.777, 5.963, 8.099], [6.162, 11.515, 0.19], [6.023, 2.92, 7.32], [8.823, 6.326, 11.65], [5.565, 6.052, 13.211], [11.357, 9.867, 12.349], [12.16, 3.08, 10.245], [13.198, 12.503, 4.916], [7.774, 14.057, 4.945], [9.354, 10.227, 4.623], [1.366, 13.565, 2.439], [0.829, 4.506, 4.232], [0.313, 7.103, 6.897], [3.103, 4.191, 11.9], [4.896, 9.35, 0.012], [7.785, 2.121, 14.219], [3.113, 4.449, 3.201], [10.579, 3.76, 8.465], [2.822, 10.268, 1.056], [12.779, 4.333, 1.173], [11.397, 7.653, 2.961], [5.36, 9.788, 3.674], [7.213, 6.487, 4.456], [13.146, 11.662, 0.57], [9.262, 3.014, 5.568], [5.008, 1.528, 11.758], [12.405, 12.108, 12.594], [4.467, 7.213, 11.265], [4.593, 2.848, 0.553], [0.064, 13.276, 7.003], [5.661, 0.783, 14.02], [13.53, 1.976, 8.472], [14.038, 9.484, 10.532], [14.222, 10.935, 7.852], [8.012, 10.425, 11.912], [7.556, 7.529, 13.445], [12.737, 1.891, 3.705], [6.087, 11.994, 12.121], [8.51, 7.563, 6.33], [11.71, 1.48, 13.311], [6.596, 10.995, 6.676]], "Se": [[6.7, 3.461, 1.569], [3.196, 8.97, 3.057], [9.651, 3.775, 3.291], [12.607, 14.121, 8.353], [2.176, 6.419, 11.782], [8.781, 0.595, 1.446], [0.195, 1.272, 11.673], [5.447, 7.953, 5.293], [9.885, 0.662, 5.598], [0.82, 11.67, 3.81], [12.281, 3.255, 6.83], [13.598, 2.066, 1.445], [6.902, 0.877, 10.433], [4.16, 9.456, 12.077], [0.442, 2.208, 4.913], [13.241, 8.407, 12.659], [3.501, 14.061, 11.409], [1.817, 5.335, 6.232], [2.576, 5.216, 0.946], [10.781, 6.629, 6.287], [0.112, 11.674, 11.477], [11.68, 13.243, 1.674], [11.696, 9.769, 9.972], [6.896, 2.886, 5.085], [4.772, 11.532, 5.251], [7.854, 7.935, 2.608], [2.128, 8.124, 8.105], [10.685, 1.385, 11.113], [7.366, 13.217, 7.171], [5.431, 10.516, 8.771], [8.343, 12.127, 3.547], [11.162, 10.072, 3.02], [10.881, 7.241, 0.635], [0.675, 13.054, 0.178]], "Te": [[14.073, 7.972, 2.928], [9.31, 12.272, 10.555], [13.605, 6.243, 9.156], [0.862, 7.239, 0.523], [10.541, 11.233, 6.791], [5.268, 5.443, 7.583], [4.224, 0.695, 4.174], [8.689, 10.76, 0.11], [3.789, 12.679, 1.822], [3.659, 1.946, 6.58], [10.707, 3.793, 13.976], [1.298, 2.916, 13.387], [3.208, 11.742, 8.639], [2.564, 3.292, 9.487], [7.67, 7.913, 9.862], [6.948, 4.444, 11.664]]}}, "structure_relaxed_by_dft": {"cubic_cell_side_angstrom": 14.355, "positions_angstrom": {"As": [[1.863, 0.54, 9.892], [8.704, 6.33, 1.021], [10.342, 13.949, 14.152], [1.942, 10.109, 6.764], [11.063, 6.274, 8.746], [7.842, 13.841, 12.036], [12.696, 10.228, 5.826], [11.997, 4.322, 3.575], [3.003, 2.31, 2.254], [7.733, 5.877, 8.003], [6.144, 11.655, 0.036], [6.022, 2.981, 7.329], [8.7, 6.016, 11.589], [5.531, 6.335, 13.426], [11.403, 10.009, 12.307], [12.271, 3.065, 10.22], [13.069, 12.488, 4.866], [7.732, 14.144, 5.131], [9.181, 10.348, 4.675], [1.446, 13.575, 2.526], [0.843, 4.427, 4.414], [0.444, 6.921, 7.014], [3.19, 4.029, 11.807], [4.867, 9.463, 14.246], [7.727, 2.05, 14.161], [3.013, 4.611, 3.18], [10.643, 3.824, 8.513], [2.822, 10.282, 1.065], [12.69, 4.348, 1.115], [11.246, 7.756, 3.114], [5.434, 9.836, 3.63], [7.229, 6.523, 4.392], [13.27, 11.739, 0.527], [9.274, 3.145, 5.655], [4.88, 1.403, 11.738], [12.565, 12.227, 12.532], [4.528, 7.286, 11.322], [4.61, 3.021, 0.466], [14.335, 13.198, 6.955], [5.511, 0.828, 14.08], [13.567, 1.966, 8.361], [14.136, 9.467, 10.592], [14.141, 10.859, 7.796], [8.14, 10.42, 11.847], [7.754, 7.521, 13.372], [12.681, 1.905, 3.645], [6.171, 11.959, 11.935], [8.553, 7.55, 6.312], [11.707, 1.552, 13.253], [6.598, 10.958, 6.727]], "Se": [[6.732, 3.454, 1.544], [3.344, 8.86, 2.963], [9.655, 3.796, 3.337], [12.597, 14.121, 8.367], [2.291, 6.287, 11.723], [8.78, 0.537, 1.365], [0.204, 1.104, 11.526], [5.517, 8.022, 5.283], [9.821, 0.773, 5.843], [0.726, 11.667, 3.793], [12.27, 3.324, 6.797], [13.498, 2.059, 1.371], [6.857, 1.007, 10.446], [3.94, 9.538, 12.029], [0.447, 2.081, 4.83], [13.238, 8.535, 12.705], [3.54, 13.82, 11.238], [1.814, 5.0, 6.512], [1.758, 4.982, 1.134], [10.863, 6.649, 6.347], [0.292, 11.679, 11.46], [11.752, 13.276, 1.626], [11.839, 9.909, 9.924], [6.921, 3.039, 5.105], [4.85, 11.582, 5.235], [7.816, 8.014, 2.549], [2.212, 8.119, 8.127], [10.695, 1.448, 11.035], [7.303, 13.196, 7.309], [5.312, 10.377, 8.74], [8.408, 12.366, 3.603], [11.006, 10.174, 3.075], [11.001, 7.24, 0.779], [0.826, 13.14, 0.209]], "Te": [[13.939, 7.953, 3.252], [9.375, 12.328, 10.521], [13.649, 6.196, 9.256], [0.853, 7.382, 0.913], [10.475, 11.136, 6.866], [5.198, 5.497, 7.479], [4.505, 0.942, 3.947], [8.627, 10.793, 0.105], [3.826, 12.562, 2.019], [3.838, 1.664, 6.495], [10.529, 3.741, 14.052], [1.425, 2.587, 13.216], [3.167, 11.694, 8.498], [2.668, 3.01, 9.423], [7.769, 7.769, 9.831], [6.568, 4.462, 11.81]]}}, "run_times": ["melt and quench on a learned NEP in LAMMPS, and an anneal on PET-MAD-S 1.6, 6 runs (100 atoms): 1,156 to 1,671 s each on 4 vCPUs (AMD EPYC).", "r²SCAN+rVV10 relaxation in VASP, 6 runs (100 atoms): 584 to 1,285 s each on 16 vCPUs (AMD EPYC, Intel Xeon).", "r²SCAN response to a field in VASP, 4 runs (100 atoms): 1,845 to 3,624 s each on 16 vCPUs (AMD EPYC, Intel Xeon).", "r²SCAN+rVV10 force constants in VASP, 3 runs (100 atoms): 563 to 852 s each on 16 vCPUs (AMD EPYC, Intel Xeon).", "r²SCAN+rVV10 elastic constants in VASP, 6 runs (100 atoms): 692 to 1,816 s each on 16 vCPUs (AMD EPYC, Intel Xeon).", "HSE06 levels in VASP, 4 runs (100 atoms): 200 to 360 s each on 16 vCPUs (AMD EPYC).", "r²SCAN optical spectrum in VASP, 4 runs (100 atoms): 407 to 754 s each on 16 vCPUs (AMD EPYC, Intel Xeon)."]}